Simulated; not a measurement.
{"series": "A free film of TiO2, 6 layers of cations thick, with 4 in each, at its crystal's own lattice, doped with 1 × (2 Gd for Ti and 1 O vacancy) in the cell", "what_changes": "the phase and its face", "about": "These values are gathered from the members' own records, and the series may have further members that aren't given here. A pair of members is compared in the methods that have both. The methods disagree on it if two put it in opposite orders, each by more than any stated margin, and it's otherwise too close to tell if one is within that margin. Signs are counted likewise. A percentage is null where the mean size is within the margin. Agreement between methods doesn't show that they're right.", "quantities": [{"quantity": "the segregation energy from the middle to the top layer, in eV for each atom of the first-named dopant", "methods_and_checks": ["Single points, in VASP unless another code is named, on r²SCAN+rVV10 structures that the learned potential PET-MAD searched, at 0 K with static nuclei. One-shot HSE06 is HSE06's energy and levels on r²SCAN+rVV10's orbitals, without self-consistency. Each member is in the lowest form that was found to keep its phase and its dopants' depth, and their sites in those needn't be alike. r²SCAN+rVV10's segregation energies, against 4 estimated from annealed surfaces (Y in ZrO2 and Al2O3, Ca in MgO and Mg in Al2O3): 143% off on average (our mark is 50%), and 3 are too large in size; 4 of 4 have the right sign. This missed our marks. Their trends across dopants, and the solution energies, are unchecked. A search with twice the effort, from another seed, found a lower form, by over 0.05 eV a cell, in 3 of 35 of the dopants' depths that keep their phase. The largest gain was 1.05 eV a cell, or 70% of their mean solution energy."], "members": [{"member": "anatase (I4₁/amd), (101)", "r²SCAN+rVV10": -0.37, "r²SCAN": -0.326, "PBEsol": -0.261, "LDA": -0.387, "one-shot HSE06": -0.353}, {"member": "rutile (P4₂/mnm), (110)", "note": "Its record lists doubts.", "r²SCAN+rVV10": -0.492, "r²SCAN": -0.395, "PBEsol": -0.307, "LDA": -0.471, "one-shot HSE06": -0.363}], "agreement": {"margin": 0.03, "all methods": {"on_each_member's_sign": {"agree": 2, "disagree": 0}, "on_each_pair's_order": {"agree": 0, "disagree": 0, "too_close_to_tell": 1}}, "r²SCAN against r²SCAN+rVV10": {"on_each_member's_sign": {"agree": 2, "disagree": 0}, "on_each_pair's_order": {"agree": 1, "disagree": 0}, "mean_difference": 0.0705, "mean_absolute_difference_as_percent_of_the_mean_size": 16.4, "mean_absolute_difference_in_changes_between_members_as_percent_of_their_mean_size": 43.4}, "PBEsol against r²SCAN+rVV10": {"on_each_member's_sign": {"agree": 2, "disagree": 0}, "on_each_pair's_order": {"agree": 1, "disagree": 0}, "mean_difference": 0.147, "mean_absolute_difference_as_percent_of_the_mean_size": 34.1, "mean_absolute_difference_in_changes_between_members_as_percent_of_their_mean_size": 62.3}, "LDA against r²SCAN+rVV10": {"on_each_member's_sign": {"agree": 2, "disagree": 0}, "on_each_pair's_order": {"agree": 1, "disagree": 0}, "mean_difference": 0.002, "mean_absolute_difference_as_percent_of_the_mean_size": 4.4, "mean_absolute_difference_in_changes_between_members_as_percent_of_their_mean_size": 31.1}, "one-shot HSE06 against r²SCAN+rVV10": {"on_each_member's_sign": {"agree": 2, "disagree": 0}, "on_each_pair's_order": {"agree": 0, "disagree": 0, "too_close_to_tell": 1}, "mean_difference": 0.073, "mean_absolute_difference_as_percent_of_the_mean_size": 16.9, "mean_absolute_difference_in_changes_between_members_as_percent_of_their_mean_size": 91.8}}}, {"quantity": "the segregation energy from the middle to the second layer, in eV for each atom of the first-named dopant", "methods_and_checks": ["Single points, in VASP unless another code is named, on r²SCAN+rVV10 structures that the learned potential PET-MAD searched, at 0 K with static nuclei. One-shot HSE06 is HSE06's energy and levels on r²SCAN+rVV10's orbitals, without self-consistency. Each member is in the lowest form that was found to keep its phase and its dopants' depth, and their sites in those needn't be alike. r²SCAN+rVV10's segregation energies, against 4 estimated from annealed surfaces (Y in ZrO2 and Al2O3, Ca in MgO and Mg in Al2O3): 143% off on average (our mark is 50%), and 3 are too large in size; 4 of 4 have the right sign. This missed our marks. Their trends across dopants, and the solution energies, are unchecked. A search with twice the effort, from another seed, found a lower form, by over 0.05 eV a cell, in 3 of 35 of the dopants' depths that keep their phase. The largest gain was 1.05 eV a cell, or 70% of their mean solution energy."], "members": [{"member": "anatase (I4₁/amd), (101)", "r²SCAN+rVV10": -0.218, "r²SCAN": -0.207, "PBEsol": -0.181, "LDA": -0.193, "one-shot HSE06": -0.21}, {"member": "rutile (P4₂/mnm), (110)", "note": "Its record lists doubts.", "r²SCAN+rVV10": -0.235, "r²SCAN": -0.251, "PBEsol": -0.234, "LDA": -0.214, "one-shot HSE06": -0.282}], "agreement": {"margin": 0.03, "all methods": {"on_each_member's_sign": {"agree": 2, "disagree": 0}, "on_each_pair's_order": {"agree": 0, "disagree": 0, "too_close_to_tell": 1}}, "r²SCAN against r²SCAN+rVV10": {"on_each_member's_sign": {"agree": 2, "disagree": 0}, "on_each_pair's_order": {"agree": 0, "disagree": 0, "too_close_to_tell": 1}, "mean_difference": -0.0025, "mean_absolute_difference_as_percent_of_the_mean_size": 6.0, "mean_absolute_difference_in_changes_between_members_as_percent_of_their_mean_size": null}, "PBEsol against r²SCAN+rVV10": {"on_each_member's_sign": {"agree": 2, "disagree": 0}, "on_each_pair's_order": {"agree": 0, "disagree": 0, "too_close_to_tell": 1}, "mean_difference": 0.019, "mean_absolute_difference_as_percent_of_the_mean_size": 8.4, "mean_absolute_difference_in_changes_between_members_as_percent_of_their_mean_size": null}, "LDA against r²SCAN+rVV10": {"on_each_member's_sign": {"agree": 2, "disagree": 0}, "on_each_pair's_order": {"agree": 0, "disagree": 0, "too_close_to_tell": 1}, "mean_difference": 0.023, "mean_absolute_difference_as_percent_of_the_mean_size": 10.2, "mean_absolute_difference_in_changes_between_members_as_percent_of_their_mean_size": null}, "one-shot HSE06 against r²SCAN+rVV10": {"on_each_member's_sign": {"agree": 2, "disagree": 0}, "on_each_pair's_order": {"agree": 0, "disagree": 0, "too_close_to_tell": 1}, "mean_difference": -0.0195, "mean_absolute_difference_as_percent_of_the_mean_size": 12.1, "mean_absolute_difference_in_changes_between_members_as_percent_of_their_mean_size": null}}}, {"quantity": "the segregation energy from the second to the top layer, in eV for each atom of the first-named dopant", "methods_and_checks": ["Single points, in VASP unless another code is named, on r²SCAN+rVV10 structures that the learned potential PET-MAD searched, at 0 K with static nuclei. One-shot HSE06 is HSE06's energy and levels on r²SCAN+rVV10's orbitals, without self-consistency. Each member is in the lowest form that was found to keep its phase and its dopants' depth, and their sites in those needn't be alike. r²SCAN+rVV10's segregation energies, against 4 estimated from annealed surfaces (Y in ZrO2 and Al2O3, Ca in MgO and Mg in Al2O3): 143% off on average (our mark is 50%), and 3 are too large in size; 4 of 4 have the right sign. This missed our marks. Their trends across dopants, and the solution energies, are unchecked. A search with twice the effort, from another seed, found a lower form, by over 0.05 eV a cell, in 3 of 35 of the dopants' depths that keep their phase. The largest gain was 1.05 eV a cell, or 70% of their mean solution energy."], "members": [{"member": "anatase (I4₁/amd), (101)", "r²SCAN+rVV10": -0.152, "r²SCAN": -0.119, "PBEsol": -0.08, "LDA": -0.194, "one-shot HSE06": -0.144}, {"member": "rutile (P4₂/mnm), (110)", "note": "Its record lists doubts.", "r²SCAN+rVV10": -0.257, "r²SCAN": -0.144, "PBEsol": -0.074, "LDA": -0.257, "one-shot HSE06": -0.08}], "agreement": {"margin": 0.03, "all methods": {"on_each_member's_sign": {"agree": 2, "disagree": 0}, "on_each_pair's_order": {"agree": 0, "disagree": 1}}, "r²SCAN against r²SCAN+rVV10": {"on_each_member's_sign": {"agree": 2, "disagree": 0}, "on_each_pair's_order": {"agree": 0, "disagree": 0, "too_close_to_tell": 1}, "mean_difference": 0.073, "mean_absolute_difference_as_percent_of_the_mean_size": 35.7, "mean_absolute_difference_in_changes_between_members_as_percent_of_their_mean_size": 76.2}, "PBEsol against r²SCAN+rVV10": {"on_each_member's_sign": {"agree": 2, "disagree": 0}, "on_each_pair's_order": {"agree": 0, "disagree": 0, "too_close_to_tell": 1}, "mean_difference": 0.128, "mean_absolute_difference_as_percent_of_the_mean_size": 62.3, "mean_absolute_difference_in_changes_between_members_as_percent_of_their_mean_size": 105.7}, "LDA against r²SCAN+rVV10": {"on_each_member's_sign": {"agree": 2, "disagree": 0}, "on_each_pair's_order": {"agree": 1, "disagree": 0}, "mean_difference": -0.021, "mean_absolute_difference_as_percent_of_the_mean_size": 10.3, "mean_absolute_difference_in_changes_between_members_as_percent_of_their_mean_size": 40.0}, "one-shot HSE06 against r²SCAN+rVV10": {"on_each_member's_sign": {"agree": 2, "disagree": 0}, "on_each_pair's_order": {"agree": 0, "disagree": 1}, "mean_difference": 0.0925, "mean_absolute_difference_as_percent_of_the_mean_size": 45.2, "mean_absolute_difference_in_changes_between_members_as_percent_of_their_mean_size": 161.0}}}, {"quantity": "the solution energy in the middle, against the dopants' and the host's own compounds, in eV for each atom of the first-named dopant", "methods_and_checks": ["Single points, in VASP unless another code is named, on r²SCAN+rVV10 structures that the learned potential PET-MAD searched, at 0 K with static nuclei. One-shot HSE06 is HSE06's energy and levels on r²SCAN+rVV10's orbitals, without self-consistency. Each member is in the lowest form that was found to keep its phase and its dopants' depth, and their sites in those needn't be alike. r²SCAN+rVV10's segregation energies, against 4 estimated from annealed surfaces (Y in ZrO2 and Al2O3, Ca in MgO and Mg in Al2O3): 143% off on average (our mark is 50%), and 3 are too large in size; 4 of 4 have the right sign. This missed our marks. Their trends across dopants, and the solution energies, are unchecked. A search with twice the effort, from another seed, found a lower form, by over 0.05 eV a cell, in 3 of 35 of the dopants' depths that keep their phase. The largest gain was 1.05 eV a cell, or 70% of their mean solution energy."], "members": [{"member": "anatase (I4₁/amd), (101)", "r²SCAN+rVV10": 0.952, "r²SCAN": 0.943, "PBEsol": 0.939, "LDA": 1.067, "one-shot HSE06": 1.044}, {"member": "rutile (P4₂/mnm), (110)", "note": "Its record lists doubts.", "r²SCAN+rVV10": 0.822, "r²SCAN": 0.733, "PBEsol": 0.601, "LDA": 0.705, "one-shot HSE06": 0.647}], "agreement": {"margin": 0.03, "all methods": {"on_each_member's_sign": {"agree": 2, "disagree": 0}, "on_each_pair's_order": {"agree": 1, "disagree": 0}}, "r²SCAN against r²SCAN+rVV10": {"on_each_member's_sign": {"agree": 2, "disagree": 0}, "on_each_pair's_order": {"agree": 1, "disagree": 0}, "mean_difference": -0.049, "mean_absolute_difference_as_percent_of_the_mean_size": 5.5, "mean_absolute_difference_in_changes_between_members_as_percent_of_their_mean_size": 61.5}, "PBEsol against r²SCAN+rVV10": {"on_each_member's_sign": {"agree": 2, "disagree": 0}, "on_each_pair's_order": {"agree": 1, "disagree": 0}, "mean_difference": -0.117, "mean_absolute_difference_as_percent_of_the_mean_size": 13.2, "mean_absolute_difference_in_changes_between_members_as_percent_of_their_mean_size": 160.0}, "LDA against r²SCAN+rVV10": {"on_each_member's_sign": {"agree": 2, "disagree": 0}, "on_each_pair's_order": {"agree": 1, "disagree": 0}, "mean_difference": -0.001, "mean_absolute_difference_as_percent_of_the_mean_size": 13.1, "mean_absolute_difference_in_changes_between_members_as_percent_of_their_mean_size": 178.5}, "one-shot HSE06 against r²SCAN+rVV10": {"on_each_member's_sign": {"agree": 2, "disagree": 0}, "on_each_pair's_order": {"agree": 1, "disagree": 0}, "mean_difference": -0.0415, "mean_absolute_difference_as_percent_of_the_mean_size": 15.1, "mean_absolute_difference_in_changes_between_members_as_percent_of_their_mean_size": 205.4}}}, {"quantity": "the solution energy in the top layer, against the dopants' and the host's own compounds, in eV for each atom of the first-named dopant", "methods_and_checks": ["Single points, in VASP unless another code is named, on r²SCAN+rVV10 structures that the learned potential PET-MAD searched, at 0 K with static nuclei. One-shot HSE06 is HSE06's energy and levels on r²SCAN+rVV10's orbitals, without self-consistency. Each member is in the lowest form that was found to keep its phase and its dopants' depth, and their sites in those needn't be alike. r²SCAN+rVV10's segregation energies, against 4 estimated from annealed surfaces (Y in ZrO2 and Al2O3, Ca in MgO and Mg in Al2O3): 143% off on average (our mark is 50%), and 3 are too large in size; 4 of 4 have the right sign. This missed our marks. Their trends across dopants, and the solution energies, are unchecked. A search with twice the effort, from another seed, found a lower form, by over 0.05 eV a cell, in 3 of 35 of the dopants' depths that keep their phase. The largest gain was 1.05 eV a cell, or 70% of their mean solution energy."], "members": [{"member": "anatase (I4₁/amd), (101)", "r²SCAN+rVV10": 0.582, "r²SCAN": 0.617, "PBEsol": 0.678, "LDA": 0.68, "one-shot HSE06": 0.691}, {"member": "rutile (P4₂/mnm), (110)", "note": "Its record lists doubts.", "r²SCAN+rVV10": 0.33, "r²SCAN": 0.338, "PBEsol": 0.293, "LDA": 0.234, "one-shot HSE06": 0.284}], "agreement": {"margin": 0.03, "all methods": {"on_each_member's_sign": {"agree": 2, "disagree": 0}, "on_each_pair's_order": {"agree": 1, "disagree": 0}}, "r²SCAN against r²SCAN+rVV10": {"on_each_member's_sign": {"agree": 2, "disagree": 0}, "on_each_pair's_order": {"agree": 1, "disagree": 0}, "mean_difference": 0.0215, "mean_absolute_difference_as_percent_of_the_mean_size": 4.7, "mean_absolute_difference_in_changes_between_members_as_percent_of_their_mean_size": 10.7}, "PBEsol against r²SCAN+rVV10": {"on_each_member's_sign": {"agree": 2, "disagree": 0}, "on_each_pair's_order": {"agree": 1, "disagree": 0}, "mean_difference": 0.0295, "mean_absolute_difference_as_percent_of_the_mean_size": 14.6, "mean_absolute_difference_in_changes_between_members_as_percent_of_their_mean_size": 52.8}, "LDA against r²SCAN+rVV10": {"on_each_member's_sign": {"agree": 2, "disagree": 0}, "on_each_pair's_order": {"agree": 1, "disagree": 0}, "mean_difference": 0.001, "mean_absolute_difference_as_percent_of_the_mean_size": 21.3, "mean_absolute_difference_in_changes_between_members_as_percent_of_their_mean_size": 77.0}, "one-shot HSE06 against r²SCAN+rVV10": {"on_each_member's_sign": {"agree": 2, "disagree": 0}, "on_each_pair's_order": {"agree": 1, "disagree": 0}, "mean_difference": 0.0315, "mean_absolute_difference_as_percent_of_the_mean_size": 17.0, "mean_absolute_difference_in_changes_between_members_as_percent_of_their_mean_size": 61.5}}}, {"quantity": "the change in the top's vacuum level over the bottom's, with the dopants in the top layer, in eV", "methods_and_checks": ["Single points, in VASP unless another code is named, on r²SCAN+rVV10 structures that the learned potential PET-MAD searched, at 0 K with static nuclei. One-shot HSE06 is HSE06's energy and levels on r²SCAN+rVV10's orbitals, without self-consistency. Each member is in the lowest form that was found to keep its phase and its dopants' depth, and their sites in those needn't be alike. It hasn't been checked against measurements. A search with twice the effort, from another seed, found a lower form, by over 0.05 eV a cell, in 3 of 35 of the dopants' depths that keep their phase. The largest gain was 1.05 eV a cell, or 70% of their mean solution energy. A doped film often has several nearly tied forms, and which is lowest can change the vacuum's step by 1 eV, or as much as its whole size."], "members": [{"member": "anatase (I4₁/amd), (101)", "r²SCAN+rVV10": -1.33, "r²SCAN": -1.34, "PBEsol": -1.3, "LDA": -1.29}, {"member": "rutile (P4₂/mnm), (110)", "note": "Its record lists doubts.", "r²SCAN+rVV10": -0.48, "r²SCAN": -0.49, "PBEsol": -0.47, "LDA": -0.47}], "agreement": {"margin": 0.05, "all methods": {"on_each_member's_sign": {"agree": 2, "disagree": 0}, "on_each_pair's_order": {"agree": 1, "disagree": 0}}, "r²SCAN against r²SCAN+rVV10": {"on_each_member's_sign": {"agree": 2, "disagree": 0}, "on_each_pair's_order": {"agree": 1, "disagree": 0}, "mean_difference": -0.01, "mean_absolute_difference_as_percent_of_the_mean_size": 1.1, "mean_absolute_difference_in_changes_between_members_as_percent_of_their_mean_size": 0.0}, "PBEsol against r²SCAN+rVV10": {"on_each_member's_sign": {"agree": 2, "disagree": 0}, "on_each_pair's_order": {"agree": 1, "disagree": 0}, "mean_difference": 0.02, "mean_absolute_difference_as_percent_of_the_mean_size": 2.2, "mean_absolute_difference_in_changes_between_members_as_percent_of_their_mean_size": 2.4}, "LDA against r²SCAN+rVV10": {"on_each_member's_sign": {"agree": 2, "disagree": 0}, "on_each_pair's_order": {"agree": 1, "disagree": 0}, "mean_difference": 0.025, "mean_absolute_difference_as_percent_of_the_mean_size": 2.8, "mean_absolute_difference_in_changes_between_members_as_percent_of_their_mean_size": 3.5}}}]}